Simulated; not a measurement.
{"formula": "SrAcGaS4", "space_group": "P2_1/m", "property": "electric field gradients and quadrupole couplings", "method": {"name": "r²SCAN+rVV10", "program": "dft", "known_error": "In our tests on 74 crystals, 83 quadrupole couplings of various elements lay typically 10% from the measured ones, and within 25% four times in five, though small ones can be far off."}, "notes": ["The gradients are for atoms at rest. Vzz is the tensor's principal value of largest size. A coupling is the size of eQVzz/h, for the isotope's tabulated quadrupole moment Q (Stone, IAEA, INDC(NDS)-0833, 2021). A site's number counts its element's sites in the structure's order.", "We haven't compared a gradient at Ac with measurement, so the known error doesn't cover it.", "The values leave out spin–orbit coupling.", "The remaining notes are on the crystal's structure and ground state.", "The gap in r²SCAN+rVV10 is typically 20 to 30% too narrow, by our tests."], "caution": "Some of these results are doubtful; see the notes after them.", "structure": {"cell": {"a": 6.719, "b": 6.655, "c": 8.271, "beta": 107.8}, "sites": [["Sr", "2e", 0.2349, 0.25, 0.4333], ["Ga", "2e", 0.7264, 0.25, 0.7973], ["Ac", "2e", 0.2743, 0.25, 0.9446], ["S", "2e", 0.9057, 0.25, 0.0812], ["S", "2e", 0.925, 0.25, 0.623], ["S", "4f", 0.5017, 0.0076, 0.2569]], "relaxed_in": "r²SCAN+rVV10", "starting_structure": "a calculated one from the Alexandria database"}, "values": {"sites": {"Sr": {"Vzz_1e21_V_per_m2": -2.99, "asymmetry": 0.17, "isotope": "87Sr", "quadrupole_coupling_size_MHz": 22.0, "highest_NQR_line_MHz": 3.66}, "Ga": {"Vzz_1e21_V_per_m2": -1.93, "asymmetry": 0.98, "isotope": "69Ga", "quadrupole_coupling_size_MHz": 7.97, "highest_NQR_line_MHz": 4.58}, "Ac": {"Vzz_1e21_V_per_m2": -23.4, "asymmetry": 0.62}, "S1": {"Vzz_1e21_V_per_m2": 7.94, "asymmetry": 0.15, "isotope": "33S", "quadrupole_coupling_size_MHz": 13.3, "highest_NQR_line_MHz": 6.69}, "S2": {"Vzz_1e21_V_per_m2": 9.37, "asymmetry": 0.3, "isotope": "33S", "quadrupole_coupling_size_MHz": 15.7, "highest_NQR_line_MHz": 7.98}, "S3": {"Vzz_1e21_V_per_m2": 6.34, "asymmetry": 0.21, "isotope": "33S", "quadrupole_coupling_size_MHz": 10.6, "highest_NQR_line_MHz": 5.36}}}, "ground_state": {"method": "r²SCAN+rVV10", "program": "dft", "energy_above_hull_meV_per_atom": 38, "magnetic_order": "none"}, "notes_on_the_results": {"notes": ["By Löwdin's projections, Ga's p orbital along the axis of Vzz holds 0.61 electrons, and the two across it 0.60 each on average. These counts move charge from anions to cations, so they compare only between sites with like neighbours, and to about 0.03 electron. In our tests an imbalance of under 0.2 electron followed the gradient poorly.", "Where the asymmetry is near 1, Vzz's sign and axis say little."]}, "run_times": {"this_property": ["r²SCAN+rVV10 single point with electric field gradients (14 atoms, 120 k-points): 16 s on 16 vCPUs (Intel Xeon).", "r²SCAN+rVV10 single point (14 atoms, 120 k-points): 22 s on 16 vCPUs (Intel Xeon).", "Together these used 10 vCPU-minutes."]}}